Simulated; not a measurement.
{"formula": "CeOs4P12", "space_group": "Im-3", "property": "relaxed structure and ground state", "method": {"name": "MS2", "program": "VASP 6.6.1", "in_general": "The crystal is relaxed with density functional theory in VASP, a plane-wave PAW code, using MS2, a meta-GGA functional, with spin. DFT starts from a learned potential's guess (PET-MAD or PET-OMat) where that lies near the starting structure, and from the starting structure too where the guess goes far. A few collinear magnetic orders are tried wherever a moment survives, and the relaxation keeps the starting symmetry unless such an order lowers it. All this is at 0 K, for perfectly ordered crystals, without zero-point energy, spin–orbit coupling, a Hubbard U or long-range dispersion forces. VASP gives the energies, forces and stresses, and our own optimiser moves the atoms and the cell, with the stress corrected for the finite cutoff. In our tests, runs on one structure settled in states up to 0.17 eV per atom apart, and volumes were up to 8% too small."}, "notes": ["Ce's 4f electrons are in the valence. Functionals often place such levels poorly, and we haven't tested MS2 on them."], "caution": "Some of these results are doubtful; see the notes after them.", "structure": {"cell": {"a": 8.048}, "sites": [["Ce", "2a", 0, 0, 0], ["Os", "8c", 0.25, 0.25, 0.25], ["P", "24g", 0, 0.142, 0.3573]], "relaxed_in": "MS2", "starting_structure": "a calculated one from the Materials Project", "before_relaxation": {"space_group": "Im-3", "cell": {"a": 8.084}, "sites": [["Ce", "2a", 0, 0, 0], ["Os", "8c", 0.25, 0.25, 0.25], ["P", "24g", 0, 0.143, 0.3555]]}}, "values": {"volume_Å3_per_atom": 15.33, "density_g_per_cm3": 8.11, "formation_energy_eV_per_atom": -0.573, "band_gap_eV": 0.18, "least_direct_gap_eV": 0.3, "magnetic_order": "antiferromagnetic", "net_spin_moment_μB_per_formula_unit": 0.0, "largest_atomic_spin_moment_μB": 0.59}, "notes_on_the_results": {"notes": ["Relaxed CeOs₄P₁₂: space group Im-3, 17 atoms in the primitive cell, 15.33 Å³ per atom, 8.11 g/cm³", "Neighbours: Ce has 12 P at 3.09 Å and 8 Os at 3.48 Å. Os has 6 P at 2.36 Å and 2 Ce at 3.48 Å [OsP₆ octahedron, angles 82 to 98°]. P has 2 P at 2.29 and 2.30 Å, 2 Os at 2.36 Å and 1 Ce at 3.09 Å.", "Formation energy: −0.573 eV per atom, from fcc Ce (space group Fm-3m), hcp Os (space group P6_3/mmc) and black P (space group Cmce; measured enthalpies usually start from red P or else from white P, which lies higher).", "Magnetism: undecided, since the states that were compared may fill their orbitals differently. The results here are for the one that ends lowest, which is antiferromagnetic, with no net moment. Spins are opposed in half of the Ce–Ce pairs at 6.97 Å and in 2/3 at 8.05 Å. The spins form alternating (110) layers, 5.7 Å apart. The moments within atomic spheres, whose radii are about 0.4 of each atom's shortest bond and so grow with it, are Ce ±0.59 μB. With these spins parallel, the net moment is 0.15 μB per formula unit, which counts the spin outside the spheres too.", "This is the lowest state found from six collinear starts. On the structure to which parallel spins first relaxed, rougher runs with fewer k-points give the states these energies in meV per Ce, by the share of Ce–Ce pairs that are opposed: this order (half at 6.97 Å), −16.7; parallel, 0; no moments, +8.3. With each relaxed and with the full k-points, this state lies 14.8 meV per Ce below parallel spins.", "In our runs on such 4f spins, the parallel order and the best opposed one mostly lie within a few meV, so a difference this large probably comes from another filling of the 4f orbitals. It isn't counted as a coupling of the spins, and the order is in doubt.", "Parallel spins gain 10.5 meV per Ce over the state without moments, to which they first led, when they are relaxed from the opposed order's symmetrised structure and larger moments. The comparison of the orders is with that state.", "Band gap (MS2): 0.18 eV, indirect. The least direct gap is 0.30 eV. That is in the zone of the magnetic cell, which is twice as large as the crystal's primitive cell and folds its bands."], "on_the_method": {"caveats": ["In our runs on such 4f spins, the parallel order and the best opposed one mostly lie within a few meV, so a difference this large probably comes from another filling of the 4f orbitals. It isn't counted as a coupling of the spins, and the order is in doubt."]}}, "run_times": {"this_calculation": ["VASP, MS2 single point, 11 runs (light settings): from 5.8 min (17 atoms, 5×5×5 k-mesh) to 2.1 h (34 atoms, 54 k-points, spin-polarised) on 4 vCPUs, summing to 7.0 h.", "VASP, MS2 single point, 4 runs (spin-polarised): from 22 min (17 atoms, 6×6×6 k-mesh) to 1.9 h (34 atoms, 64 k-points, light settings) on 16 vCPUs, summing to 4.2 h.", "VASP, MS2 single point (34 atoms, 108 k-points, spin-polarised): 2.6 h on 32 vCPUs (AMD EPYC).", "The learned potential PET-OMat, finite-difference Hessian to precondition DFT's relaxation, 7 runs: from 7 s (17 atoms) to 14 s (34 atoms) on 4 vCPUs, summing to 75 s.", "VASP, MS2 relaxation, 7 runs (spin-polarised): from 19 min (17 atoms, 5×5×5 k-mesh, 3 steps) to 5.1 h (34 atoms, 18 k-points, 3 steps) on 16 vCPUs, summing to 8.8 h.", "VASP, MS2 single point with band energies (34 atoms, 108 k-points, bands at 124 k-points, spin-polarised): 4.0 h on 32 vCPUs (AMD EPYC).", "Together these used 445 vCPU-hours."]}}